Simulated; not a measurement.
{"formula": "Tl2Co(SO4)2·6H2O", "space_group": "P2_1/c", "property": "band gap and magnetic moments under pressure", "method": {"name": "r²SCAN+U (U = 2.3 eV on Co), from cells of slightly less and more volume with the shape and atoms relaxed, at 0 K", "program": "dft", "known_error": "In our tests of r²SCAN on nine mostly stiff crystals without moments, the gap's dE/d ln V was on average 1.0 eV from the measured one and its dE/dP 7 meV per GPa, though a soft crystal's error per GPa can be many times that, and those tests say nothing of a magnet's slopes."}, "notes": ["The slopes leave out spin–orbit coupling, which can change them.", "The remaining notes are on the crystal's structure and ground state.", "In our tests on oxides, the gap in r²SCAN with a U missed measured ones by 0.5 eV on average, and was about as often too wide as too narrow.", "r²SCAN+U can choose the wrong magnetic order, or give one to a crystal that really has none."], "caution": "Some of these results are doubtful; see the notes after them.", "values": {"gap_slope_with_pressure_meV_per_GPa": -28.3, "gap_slope_with_log_volume_eV": 0.78, "least_direct_gap_slope_with_log_volume_eV": 0.62, "log_moment_slope_with_log_volume": -0.01, "hydrostatic_bulk_modulus_GPa": 27.7}, "structure": {"cell": {"a": 6.241, "b": 12.303, "c": 9.154, "beta": 106.01}, "sites": [["Tl", "4e", 0.3498, 0.1506, 0.6339], ["Co", "2a", 0, 0, 0], ["H", "4e", -0.0014, 0.1892, 0.8526], ["H", "4e", 0.0686, 0.5986, 0.7721], ["H", "4e", 0.0946, 0.1214, 0.2528], ["H", "4e", 0.323, 0.0908, 0.2179], ["H", "4e", 0.3254, 0.644, 0.5262], ["H", "4e", 0.3392, 0.5592, 0.4023], ["S", "4e", 0.2666, 0.6343, 0.0923], ["O", "4e", 0.0317, 0.1142, 0.8294], ["O", "4e", 0.0529, 0.6729, 0.1165], ["O", "4e", 0.1655, 0.1088, 0.1714], ["O", "4e", 0.2245, 0.5678, 0.9529], ["O", "4e", 0.3004, 0.5669, 0.4985], ["O", "4e", 0.3881, 0.5662, 0.2238], ["O", "4e", 0.4088, 0.729, 0.0819]], "relaxed_in": "r²SCAN+U (U = 2.3 eV on Co)", "starting_structure": "a calculated one from the Materials Project"}, "ground_state": {"method": "r²SCAN+U", "program": "dft", "energy_above_hull_meV_per_atom": 0, "band_gap_eV": 3.98, "band_gap_with_spin_orbit_eV": 3.97, "magnetic_order": "ferromagnetic", "kind_of_order_is_decided_in_this_method": false}, "notes_on_the_results": {"notes": ["With 2% less and more volume (steps of 0.02 in ln V), and the shape and atoms relaxed, in the same magnetic order, the pressure changes by +0.59 and −0.52 GPa, which is a bulk modulus of 27.7 GPa. Each 1% of volume changes a by 0.39%, b by 0.28% and c by 0.26%, and the angles too.", "The r²SCAN+U gap changes by −18 meV when squeezed and by +13 meV when stretched, so dE/d ln V is 0.78 eV and dE/dP is −28.3 meV per GPa.", "The least direct gap changes by −14 meV when squeezed and by +11 meV when stretched, so its dE/d ln V is 0.62 eV and its dE/dP is −22.5 meV per GPa.", "The integral of the spin density's size, which is 0.10 μB per atom, changes by +0.03% when squeezed and by −0.02% when stretched, so d ln m/d ln V is −0.01. The net moment doesn't change.", "Its elastic constants didn't settle whether the structure is mechanically stable, and these results are for it with its symmetry kept.", "A slope of under 1 eV in the volume is within the method's error, so even its sign is unsure.", "The remaining notes are on the crystal's structure and ground state.", "The magnetic order is undecided, since the lowest states are too close to rank with confidence."]}, "run_times": {"this_property": ["r²SCAN+U relaxation in a fixed cell, 9 runs (62 atoms, 63 k-points, spin-polarised): from 74 s (1 step) to 4.5 min (6 steps) on 16 vCPUs (AMD EPYC), summing to 27 min.", "r²SCAN+U single point with band energies, 3 runs (62 atoms, 63 k-points, spin-polarised): from 75 s (bands at 41 k-points) to 2.1 min (bands at 35 k-points) on 16 vCPUs (AMD EPYC), summing to 4.6 min.", "Together these used 8.4 vCPU-hours."]}}